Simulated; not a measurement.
{"formula": "PdSn2", "space_group": "I4_1/acd", "property": "an error bar on a formation energy", "method": {"name": "BEEF-vdW's ensemble, starting from the crystal as relaxed in r²SCAN", "program": "VASP 6.6.1", "settings": {"compare": "elements"}, "run_in": "BEEF-vdW", "as_run": ["Energies in BEEF-vdW, by VASP. Each spread is one standard deviation over its ensemble of functionals, with the structures and densities held.", "The crystal was relaxed again in BEEF-vdW, without spin, as its ground state had no moments, and its volume grew by 6.1%."], "by_quantity": ["formation energy: BEEF-vdW, with its ensemble's spread"], "in_general": "The crystal, its elements and competing phases are relaxed in BEEF-vdW, which has an ensemble of variants (Wellendorff et al., 2012). All variants are GGAs with the same dispersion, so their spread misses shared errors. Of our 124 nonmagnetic compounds, 65% had a measured enthalpy within one spread. BEEF-vdW's formation enthalpies averaged 0.18 eV per atom too shallow for insulators, 0.12 for carbides, nitrides and borides, and about right for intermetallics. VASP gives the energies, their parts, forces and stresses, and ASE makes the ensemble's members from the parts. Our own scripts step the structures to their minima, take differences between phases, and work out the members' spread and shares."}, "notes": ["Energies in BEEF-vdW, by VASP. Each spread is one standard deviation over its ensemble of functionals, with the structures and densities held.", "It wasn't set against any competing phase."], "values": {"formation_energy_in_BEEF-vdW_in_eV_per_atom": -0.34, "spread_of_the_formation_energy_over_BEEF-vdW's_ensemble_in_eV_per_atom": 0.108}, "structure": {"origin_choice": 2, "cell": {"a": 6.531, "c": 24.566}, "sites": [["Pd", "16d", 0, 0.25, 0.3166], ["Sn", "16e", 0.2508, 0, 0.25], ["Sn", "16f", 0.159, 0.409, 0.125]], "relaxed_in": "r²SCAN", "starting_structure": "a measured one from the Crystallography Open Database"}, "notes_on_the_results": {"notes": ["The crystal was relaxed again in BEEF-vdW, without spin, as its ground state had no moments, and its volume grew by 6.1%.", "Formation energy: −0.340 eV per atom, with a spread of 0.108, from fcc Pd (space group Fm-3m, ferromagnetic in BEEF-vdW, unlike the real metal) and grey Sn (space group Fd-3m)."], "on_the_method": {"uncertainty_of_the_calculation": {"formation energy": "0.11 eV per atom"}}}, "run_times": {"this_calculation": ["VASP, BEEF-vdW single point, 2 runs (24 atoms): 99 s (9 k-points, light settings) and 9.6 min (100 k-points) on 32 vCPUs (AMD EPYC).", "The learned potential PET-OMat, finite-difference Hessian to precondition DFT's relaxation (24 atoms): 9 s on 4 vCPUs (Intel Xeon).", "VASP, BEEF-vdW relaxation (24 atoms, 75 k-points, 4 steps): 20 min on 32 vCPUs (AMD EPYC).", "VASP, BEEF-vdW single point with its error ensemble (24 atoms, 100 k-points): 10 min on 32 vCPUs (AMD EPYC).", "VASP, BEEF-vdW single point with its error ensemble, 2 runs: 30 s (2 atoms, 11×11×11 k-mesh) and 48 s (1 atom, 19×19×19 k-mesh, spin-polarised) on 16 vCPUs (AMD EPYC).", "Together these used 22 vCPU-hours."]}}